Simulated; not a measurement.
{"formula": "HfTiSb", "space_group": "Pnma", "property": "electric field gradients and quadrupole couplings", "method": {"name": "r²SCAN", "program": "dft", "known_error": "In our tests on 74 crystals, none a known magnet or with a U, 83 quadrupole couplings lay typically 10% from the measured ones, but small ones can be far off, and in four salts with nearly degenerate d orbitals Fe's Mössbauer splittings were mostly 1.6 to 3 times too large."}, "notes": ["The gradients are for atoms at rest. Vzz is the tensor's principal value of largest size. A coupling is the size of eQVzz/h, for the isotope's tabulated quadrupole moment Q (Stone, IAEA, INDC(NDS)-0833, 2021).", "Spin–orbit coupling is left out, which can move the gradients at and beside Hf and Sb. In our tests it moved some heavy elements' by next to nothing, and Bi's in Bi₂Se₃ by over half.", "The gradients are those of the magnetic state, whose order, uneven filling of the orbitals or slight distortion can give a site a gradient or an asymmetry that the structure's symmetry forbids. Where it makes a site's atoms differ, the largest is given. An NQR line leaves out the hyperfine field of that order, which would split it."], "caution": "Some of these results are doubtful; see the notes after them.", "values": {"sites": {"Hf": {"Vzz_1e21_V_per_m2": 4.96, "asymmetry": 0.72, "isotope": "177Hf", "quadrupole_coupling_size_MHz": 404, "highest_NQR_line_MHz": 81.9}, "Ti": {"Vzz_1e21_V_per_m2": -2.28, "asymmetry": 0.5, "isotope": "49Ti", "quadrupole_coupling_size_MHz": 13.6, "highest_NQR_line_MHz": 2.84}, "Sb": {"Vzz_1e21_V_per_m2": 6.6, "asymmetry": 0.18, "Vzz_axis": "at 76° to its shortest bond (to Ti)", "isotope": "121Sb", "quadrupole_coupling_size_MHz": 86.7, "highest_NQR_line_MHz": 25.8}}}, "structure": {"cell": {"a": 7.215, "b": 3.8, "c": 8.833}, "sites": [["Hf", "4c", 0.0547, 0.25, 0.16], ["Ti", "4c", 0.1284, 0.25, 0.5584], ["Sb", "4c", 0.2501, 0.25, 0.8566]], "relaxed_in": "r²SCAN", "starting_structure": "a calculated one from the Open Quantum Materials Database"}, "ground_state": {"method": "r²SCAN", "program": "dft", "energy_above_hull_meV_per_atom": 0, "magnetic_order": "antiferromagnetic"}, "notes_on_the_results": {"notes": ["By Löwdin's projections, Sb's p orbital along the axis of Vzz holds 1.24 electrons, and the two across it 1.27 each on average. These counts move charge from anions to cations, so they compare only between sites with like neighbours, and to about 0.03 electron. In our tests an imbalance of under 0.2 electron followed the gradient poorly.", "At Hf and Ti, a coarser mesh of k-points may change the gradient by up to a quarter, or by 0.04 × 10²¹ V/m² where it is small.", "The remaining notes are on the crystal's structure and ground state.", "DFT often gives a metal weak moments that the real one lacks, so this one's may not be real.", "In its magnetic order, a distortion shifts atoms by up to 0.02 Å, which is averaged out in the structure that is given."]}, "run_times": {"this_property": ["r²SCAN single point with electric field gradients, 2 runs (24 atoms, spin-polarised): 2.6 min (200 k-points) and 5.9 min (420 k-points) on 16 vCPUs (AMD EPYC).", "r²SCAN single point (24 atoms, 200 k-points, spin-polarised): 3.5 min on 16 vCPUs (AMD EPYC).", "Together these used 3.2 vCPU-hours."]}}